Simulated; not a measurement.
{"formula": "CuHg2TeO6", "space_group": "C2/m", "property": "effective masses", "method": {"name": "r²SCAN without spin–orbit coupling or phonons, as the bare bands' conductivity masses, averaged over each edge's carriers at 300 K", "program": "The DFT code and BoltzTraP2 26.3.1", "known_error": "We have no test on magnets, whose masses depend strongly on the functional."}, "notes": ["A carrier's mass is the harmonic mean over directions.", "The distance to the next band is the least at one k-point, among the states within 0.1 eV of the edge.", "The moments are held in their order, which a real crystal may have lost at 300 K. Another order, even of nearly the same energy, can halve or double a heavy mass.", "The remaining notes are on the crystal's structure and ground state.", "r²SCAN binds monovalent Cu in oxides too weakly against divalent Cu and the metal, by about 0.1 eV for each Cu atom in our test against measurement. So it makes Cu₂O unstable against CuO and Cu, though the real one is stable.", "r²SCAN can choose the wrong magnetic order, or give one to a crystal that really has none."], "caution": "Some of these results are doubtful; see the notes after them.", "values": {"electron_mass_mₑ": 0.24, "electron_masses_by_direction_mₑ": {"at 9° from the normal to the ab plane": 0.22, "along b": 0.23, "at 9° from a": 0.29}, "electron_density_of_states_mass_mₑ": 0.24, "effective_density_of_conduction_states_at_300_K_per_cm3": 2.9e+18, "distance_to_the_next_conduction_band_of_its_spin_eV": 0.99, "hole_mass_mₑ": 2.2, "hole_masses_by_direction_mₑ": {"at 7° from c": 1.4, "along b": 1.7, "at 7° from the normal to the bc plane": 15}, "hole_density_of_states_mass_mₑ": 3.9, "effective_density_of_valence_states_at_300_K_per_cm3": 2e+20, "distance_to_the_next_valence_band_of_its_spin_eV": 0.17}, "structure": {"cell": {"a": 10.298, "b": 5.385, "c": 5.14, "beta": 119.03}, "sites": [["Cu", "2a", 0, 0, 0], ["Hg", "4i", 0.2377, 0, 0.7155], ["Te", "2d", 0, 0.5, 0.5], ["O", "4i", 0.3008, 0, 0.1794], ["O", "8j", 0.0682, 0.2467, 0.3186]], "relaxed_in": "r²SCAN", "starting_structure": "a calculated one from the Alexandria database"}, "ground_state": {"method": "r²SCAN", "program": "dft", "energy_above_hull_meV_per_atom": 47, "magnetic_order": "antiferromagnetic"}, "notes_on_the_results": {"notes": ["The gap of these bands, 0.45 eV, is well under HSE06's, 1.53, but HSE06 can overstate the gaps of such compounds, so either may be the nearer.", "The magnetic cell is twice as large as the crystal's primitive cell. That folds the bands, so the next band can be the same one, brought from another wavevector.", "The remaining notes are on the crystal's structure and ground state.", "Without a U, the gap in r²SCAN of a compound with moments on an open d shell can be several times too narrow."]}, "run_times": {"this_property": ["r²SCAN single point with band energies, 5 runs (20 atoms, 160 k-points, spin-polarised): from 39 s (bands at 106 k-points) to 2.1 min (bands at 293 k-points) on 16 vCPUs (Intel Xeon), summing to 6.7 min.", "BoltzTraP2, band interpolation and Boltzmann transport (20 atoms, 6 bands, 639 irreducible k-points): 12 s on 4 vCPUs (AMD EPYC).", "Together these used 1.8 vCPU-hours."]}}